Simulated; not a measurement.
{"formula": "CoTiF6", "space_group": "R-3", "property": "Bader charges", "method": {"name": "r²SCAN+U (U = 2.3 eV on Co and 1.4 eV on Ti), with Bader's analysis of the density", "program": "our DFT code", "known_error": "In our tests on over 100 crystals, our DFT code's and VASP's mean charges of an element differed by 0.01 e in the median, and by about 0.3 e at most, in perchlorates, where our DFT code's match a calculation with all the electrons."}, "notes": ["A Bader charge is not an oxidation state: in a salt it's usually smaller, and in an alloy it also counts how the atoms share the space.", "Our own script averages the atoms' charges, and gives any maximum of the density on a bond between two like atoms of a non-metal or metalloid to those atoms.", "The remaining notes are on the crystal's structure and ground state.", "In our tests on five chlorides and bromides, the gap in r²SCAN with a U was up to 1.5 eV too narrow. We have tested no fluoride, whose gap may be several eV too narrow.", "r²SCAN+U can choose the wrong magnetic order, or give one to a crystal that really has none."], "structure": {"cell": {"a": 5.193, "c": 13.442}, "sites": [["Co", "3a", 0, 0, 0], ["Ti", "3b", 0, 0, 0.5], ["F", "18f", -0.0517, 0.2656, 0.4195]], "relaxed_in": "r²SCAN+U (U = 2.3 eV on Co and 1.4 eV on Ti)", "starting_structure": "a calculated one from the Open Quantum Materials Database"}, "values": {"mean_charges_e": {"Co": 1.62, "Ti": 2.6, "F": -0.7}, "mean_basin_volumes_Å3": {"Co": 9.1, "Ti": 6.5, "F": 14.6}}, "ground_state": {"method": "r²SCAN+U", "program": "our DFT code", "energy_above_hull_meV_per_atom": 0, "magnetic_order": "antiferromagnetic"}, "run_times": {"this_property": ["Our DFT code, r²SCAN+U single point with Bader charges (16 atoms, 256 k-points, spin-polarised): 49 s on 16 vCPUs (Intel Xeon)."]}}